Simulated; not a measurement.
{"formula": "V4Ru4Rh5", "space_group": "I4/m", "property": "Mössbauer parameters", "of": {"nucleus": "99Ru"}, "method": {"name": "r²SCAN", "program": "dft", "known_error": "In our tests its isomer shifts missed 11 measured ones by 0.06 mm/s on average, of a range of 1.9."}, "notes": ["The parameters are for atoms at rest. Velocities are for the γ ray of 89.4 keV. The coupling is eQVzz, for the excited level's tabulated quadrupole moment Q of +231 mb (Stone, IAEA, INDC(NDS)-0833, 2021).", "The isomer shift is against Ru metal, from the density at the nucleus by a straight line that is fitted to the measured shifts of 11 sites. Four of those are complex ions, which we calculated in salts of our own choice. We haven't compared this nucleus's calculated couplings with measured ones.", "Where the asymmetry is near 1, the signs and Vzz's axis say little."], "values": {"sites": {"Ru": {"isomer_shift_mm_per_s": 0.03, "quadrupole_coupling_mm_per_s": -0.16, "Vzz_1e21_V_per_m2": -2.07, "asymmetry": 0.94, "Vzz_axis": "at right angles to c"}}}, "structure": {"cell": {"a": 9.61, "c": 3.797}, "sites": [["V", "8h", 0.1371, 0.2322, 0], ["Ru", "8h", 0.0875, 0.6117, 0], ["Rh", "2a", 0, 0, 0], ["Rh", "8h", 0.3085, 0.45, 0]], "relaxed_in": "r²SCAN", "starting_structure": "a calculated one from the Alexandria database"}, "ground_state": {"method": "r²SCAN", "program": "dft", "energy_above_hull_meV_per_atom": 87, "magnetic_order": "none"}, "notes_on_the_results": {"notes": ["By Löwdin's projections, Ru's d orbitals hold 7.27 electrons, and dxy + dx²−y² − (dxz + dyz)/2 − dz² is −0.01, with z along the axis of Vzz. These counts move charge from anions to cations, so they compare only between sites with like neighbours, and to about 0.03 electron. A positive imbalance makes Vzz more positive, but uneven p orbitals, which aren't counted, often outweigh it."]}, "run_times": {"this_property": ["r²SCAN single point with electric field gradients, 2 runs (13 atoms): 17 s (648 k-points) and 27 s (1,029 k-points) on 16 vCPUs (Intel Xeon).", "r²SCAN single point (13 atoms, 648 k-points): 28 s on 16 vCPUs (Intel Xeon).", "Together these used 19 vCPU-minutes."]}}